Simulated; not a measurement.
{"formula": "Ca2SnIrO6", "space_group": "P2_1/c", "property": "phonon spectrum", "method": {"name": "harmonic phonons by finite displacements in r²SCAN", "program": "The DFT code for the forces and phonopy 4.13 for the interpolation, with our own scripts for the force constants and sums", "known_error": "In our tests of r²SCAN on magnetic insulators, mostly with a U, the highest optical frequency at Γ, without any longitudinal shift, was typically 1% from the measured one and at worst 35% (17 crystals), and the entropy, which lacks the spins' part, up to 22% too low (4)."}, "notes": ["The force constants are from frozen waves at 8 distinct wavevectors, on a superlattice that is at least 10 Å across.", "The LO–TO splitting is from Born charges and ε∞ found by perturbation theory with PBEsol+U, on the crystal as relaxed in PBEsol+U, with a U of 2.5 eV on Ir, so the longitudinal modes and the highest frequency are less sure than the rest.", "The sums over the modes are given whether or not the crystal survives to each temperature, and leave out anharmonicity, thermal expansion and the spins' part.", "An instability between the calculated wavevectors could be missed, as could a weak one to a uniform strain.", "The Debye temperature is that of a Debye spectrum with the same mean frequency, and can lie far from the usual one, which rests on the sound waves.", "The dispersion's lines are in the reciprocal axes of the conventional cell, and run from Γ up to the wave that doubles the primitive cell. A point with * is interpolated, which is least sure for the lowest branches, and can make a real mode imaginary. At ζ = 0 the longitudinal modes have their shift for that direction.", "Wavevectors q are in the reciprocal axes of the conventional cell.", "The values leave out spin–orbit coupling.", "The remaining notes are on the crystal's structure and ground state.", "With spin–orbit coupling a gap in r²SCAN is usually too narrow, so it needn't be nearer the real one than the gap without.", "The magnetic orders were compared without spin–orbit coupling, which is strong on Ir, and can change which is lowest.", "r²SCAN can choose the wrong magnetic order, or give one to a crystal that really has none."], "caution": "The crystal's structure or ground state is in some doubt; see the notes after the results.", "values": {"has_imaginary_modes": false, "highest_frequency_cm-1": 711, "optical_frequencies_at_gamma_cm-1": [100, 111, 137, 146, 152, 164, 171, 172, 179, 180, 180, 184, 196, 202, 217, 221, 225, 230, 237, 238, 247, 253, 258, 267, 270, 271, 290, 293, 306, 313, 341, 350, 370, 379, 382, 420, 427, 430, 433, 435, 437, 440, 454, 454, 478, 550, 567, 568, 568, 576, 596, 599, 599, 602, 628, 682, 711], "frequencies_at_zone_boundary_cm-1": {"q = (0, 0, 1/2)": [64, 64, 73, 73, 130, 130, 136, 136, 166, 166, 179, 179, 186, 186, 196, 196, 202, 202, 218, 218, 222, 222, 233, 233, 269, 269, 284, 284, 290, 290, 294, 294, 324, 324, 370, 370, 375, 375, 421, 421, 430, 430, 445, 445, 453, 453, 470, 470, 559, 559, 573, 573, 577, 577, 600, 600, 652, 652, 696, 696], "q = (1/2, 0, 1/2)": [85, 85, 100, 100, 133, 133, 135, 135, 145, 145, 155, 155, 178, 178, 197, 197, 210, 210, 220, 220, 226, 226, 250, 250, 252, 252, 266, 266, 279, 279, 296, 296, 341, 341, 363, 363, 387, 387, 404, 404, 422, 422, 446, 446, 466, 466, 482, 482, 539, 539, 569, 569, 590, 590, 603, 603, 655, 655, 691, 691], "q = (0, 1/2, 0)": [94, 94, 99, 99, 132, 132, 137, 137, 143, 143, 176, 176, 180, 180, 188, 188, 191, 191, 205, 205, 229, 229, 245, 245, 256, 256, 265, 265, 292, 292, 304, 304, 329, 329, 373, 373, 391, 391, 420, 420, 436, 436, 441, 441, 446, 446, 481, 481, 533, 533, 560, 560, 589, 589, 609, 609, 648, 648, 691, 691], "q = (1/2, 1/2, 1/2)": [96, 96, 101, 101, 135, 135, 140, 140, 152, 152, 158, 158, 158, 158, 191, 191, 200, 200, 204, 204, 217, 217, 230, 230, 238, 238, 274, 274, 311, 311, 326, 326, 341, 341, 369, 369, 385, 385, 394, 394, 430, 430, 447, 447, 464, 464, 472, 472, 555, 555, 575, 575, 595, 595, 600, 600, 624, 624, 685, 685], "q = (0, 1/2, 1/2)": [100, 100, 107, 107, 122, 122, 124, 124, 145, 145, 156, 156, 183, 183, 204, 204, 211, 211, 220, 220, 232, 232, 235, 235, 253, 253, 254, 254, 289, 289, 309, 309, 335, 335, 370, 370, 390, 390, 421, 421, 423, 423, 450, 450, 455, 455, 474, 474, 533, 533, 540, 540, 599, 599, 609, 609, 659, 659, 689, 689], "q = (1/2, 0, 0)": [101, 104, 110, 115, 119, 122, 126, 130, 137, 142, 148, 151, 192, 193, 199, 204, 207, 208, 208, 213, 231, 231, 233, 237, 251, 258, 268, 273, 274, 292, 299, 305, 327, 334, 355, 376, 384, 395, 401, 417, 418, 424, 444, 451, 464, 476, 480, 481, 533, 537, 541, 549, 587, 593, 604, 627, 658, 682, 688, 688], "q = (1/2, 1/2, 0)": [109, 109, 110, 110, 127, 127, 136, 136, 137, 137, 146, 146, 168, 168, 170, 170, 199, 199, 211, 211, 224, 224, 234, 234, 261, 261, 276, 276, 317, 317, 320, 320, 330, 330, 360, 360, 386, 386, 398, 398, 431, 431, 447, 447, 463, 463, 476, 476, 539, 539, 575, 575, 586, 586, 599, 599, 646, 646, 683, 683]}, "dispersion_cm-1": {"(ζ, 0, 0)": {"ζ = 0": [0, 0, 0, 100, 113, 137, 145, 153, 164, 171, 172, 179, 180, 184, 188, 201, 202, 217, 221, 225, 230, 238, 247, 250, 253, 260, 267, 270, 290, 291, 293, 306, 314, 341, 350, 370, 379, 382, 420, 427, 430, 433, 437, 439, 452, 454, 478, 485, 550, 567, 568, 572, 576, 596, 599, 600, 628, 671, 682, 711], "ζ = 1/4*": [63, 65, 98, 107, 117, 125, 129, 138, 153, 156, 165, 170, 180, 187, 191, 198, 205, 211, 216, 223, 225, 230, 241, 253, 256, 261, 274, 275, 279, 287, 290, 305, 319, 340, 363, 370, 375, 383, 413, 418, 425, 431, 439, 445, 463, 463, 477, 485, 544, 548, 556, 567, 579, 590, 599, 617, 646, 672, 683, 704], "ζ = 1/2": [101, 104, 110, 115, 119, 122, 126, 130, 137, 142, 148, 151, 192, 193, 199, 204, 207, 208, 208, 213, 231, 231, 233, 237, 251, 258, 268, 273, 274, 292, 299, 305, 327, 334, 355, 376, 384, 395, 401, 417, 418, 424, 444, 451, 464, 476, 480, 481, 533, 537, 541, 549, 587, 593, 604, 627, 658, 682, 688, 688]}, "(0, ζ, 0)": {"ζ = 0": [0, 0, 0, 100, 111, 138, 146, 152, 164, 171, 172, 179, 180, 180, 184, 196, 205, 220, 221, 225, 230, 237, 238, 253, 254, 258, 267, 270, 271, 291, 293, 307, 313, 341, 370, 379, 382, 394, 420, 427, 430, 433, 435, 437, 440, 454, 454, 492, 550, 567, 568, 568, 591, 596, 599, 602, 628, 659, 682, 711], "ζ = 1/4*": [50, 52, 93, 113, 116, 126, 135, 143, 156, 157, 169, 174, 179, 181, 186, 199, 202, 206, 212, 215, 231, 235, 235, 240, 256, 259, 274, 285, 288, 289, 296, 296, 314, 339, 371, 375, 378, 406, 419, 424, 424, 434, 438, 439, 444, 451, 467, 490, 538, 551, 563, 566, 591, 593, 603, 606, 637, 655, 682, 705], "ζ = 1/2": [94, 94, 99, 99, 132, 132, 137, 137, 143, 143, 176, 176, 180, 180, 188, 188, 191, 191, 205, 205, 229, 229, 245, 245, 256, 256, 265, 265, 292, 292, 304, 304, 329, 329, 373, 373, 391, 391, 420, 420, 436, 436, 441, 441, 446, 446, 481, 481, 533, 533, 560, 560, 589, 589, 609, 609, 648, 648, 691, 691]}, "(0, 0, ζ)": {"ζ = 0": [0, 0, 0, 100, 114, 137, 145, 154, 164, 171, 172, 179, 180, 184, 191, 202, 202, 217, 221, 225, 230, 237, 247, 253, 254, 261, 267, 270, 291, 293, 293, 306, 314, 341, 350, 370, 379, 382, 420, 427, 430, 435, 437, 439, 452, 454, 467, 478, 550, 567, 568, 569, 576, 596, 599, 602, 628, 669, 682, 711], "ζ = 1/4*": [32, 38, 69, 91, 102, 133, 153, 155, 157, 167, 174, 181, 184, 188, 193, 193, 204, 209, 215, 224, 226, 229, 237, 246, 261, 268, 276, 279, 283, 288, 301, 305, 312, 335, 358, 371, 377, 379, 420, 427, 428, 430, 442, 442, 453, 454, 467, 475, 554, 565, 569, 571, 575, 587, 599, 601, 641, 662, 684, 707], "ζ = 1/2": [64, 64, 73, 73, 130, 130, 136, 136, 166, 166, 179, 179, 186, 186, 196, 196, 202, 202, 218, 218, 222, 222, 233, 233, 269, 269, 284, 284, 290, 290, 294, 294, 324, 324, 370, 370, 375, 375, 421, 421, 430, 430, 445, 445, 453, 453, 470, 470, 559, 559, 573, 573, 577, 577, 600, 600, 652, 652, 696, 696]}}, "density_of_states": {"bin_width_cm-1": 40, "percent_of_modes": [0, 1, 6, 11, 10, 11, 8, 7, 4, 7, 7, 8, 1, 4, 6, 3, 3, 3]}, "mean_frequency_cm-1": 336, "mean_frequency_by_element_cm-1": {"Ca": 218, "Sn": 211, "Ir": 192, "O": 420}, "debye_temperature_of_the_mean_frequency_K": 645, "widest_gap_cm-1": 39, "branch_groups": [{"branches": 48, "range_cm-1": [0, 493], "kinetic_energy_percent": {"O": 51, "Ca": 25, "Sn": 12, "Ir": 12}}, {"branches": 12, "range_cm-1": [532, 711], "kinetic_energy_percent": {"O": 96}}], "zero_point_energy_meV_per_atom": 62.5, "vibrational_free_energy_meV_per_atom": {"50 K": 62, "100 K": 61, "200 K": 52, "298 K": 36, "600 K": -52, "1000 K": -224}, "vibrational_entropy_J_per_K_mol_atoms": {"50 K": 0.9, "100 K": 4.4, "200 K": 12.6, "298 K": 19.7, "600 K": 35.0, "1000 K": 47.2}, "isochoric_heat_capacity_J_per_K_mol_atoms": {"50 K": 2.5, "100 K": 8.0, "200 K": 15.8, "298 K": 19.7, "600 K": 23.4, "1000 K": 24.3}, "isochoric_specific_heat_at_298_K_J_per_g_K": 0.403, "mean_on_site_force_constant_N_per_m": {"Ca": 128, "Sn": 389, "Ir": 580, "O": 191}, "rms_displacement_along_one_axis_at_298_K_Å": {"Ca": 0.08, "Sn": 0.056, "Ir": 0.051, "O": 0.081}, "rms_displacement_along_one_axis_at_0_K_Å": {"Ca": 0.047, "Sn": 0.029, "Ir": 0.025, "O": 0.056}, "rms_displacement_by_axis_at_298_K_Å": {"Ca": {"a": 0.08, "b": 0.075, "c": 0.085}, "Sn": {"a": 0.058, "b": 0.056, "c": 0.058}, "Ir": {"a": 0.052, "b": 0.049, "c": 0.051}, "O": {"a": 0.08, "b": 0.08, "c": 0.083}}}, "structure": {"cell": {"a": 5.426, "b": 5.683, "c": 9.392, "beta": 124.32}, "sites": [["Ca", "4e", 0.2683, 0.058, 0.7505], ["Sn", "2a", 0, 0, 0], ["Ir", "2d", 0.5, 0, 0.5], ["O", "4e", 0.151, 0.0404, 0.2556], ["O", "4e", 0.2527, 0.6973, 0.0524], ["O", "4e", 0.3595, 0.1982, 0.0538]], "relaxed_in": "r²SCAN", "starting_structure": "a calculated one from the Alexandria database"}, "ground_state": {"method": "r²SCAN", "program": "dft", "energy_above_hull_meV_per_atom": 57, "magnetic_order": "antiferromagnetic"}, "notes_on_the_results": {"notes": ["The optical frequencies at Γ are without the shift of the longitudinal modes, which takes none above the highest.", "The zone's boundary is listed only where a wave doubles the cell. The softest mode there has 39% of its kinetic energy on Ir, 27% on Sn, 20% on O and 15% on Ca, and moves the atoms mostly along a.", "The forces are those of its calculated antiferromagnetic order at 0 K.", "The remaining notes are on the crystal's structure and ground state.", "The ground state's band edges weren't searched for again with spin–orbit coupling, so its gap with that may be too wide.", "Without a U, the gap in r²SCAN of a compound with moments on an open d shell can be several times too narrow."]}, "run_times": {"this_property": ["r²SCAN single point, 145 runs (spin-polarised): from 84 s (40 atoms, 128 k-points) to 8.1 min (80 atoms, 64 k-points) on 16 vCPUs, summing to 10 h.", "PBEsol+U single point, 4 runs (40 atoms, spin-polarised): from 16 s (24 k-points) to 58 s (96 k-points) on 16 vCPUs (Intel Xeon), summing to 2.5 min.", "PBEsol+U search for the lowest filling of the orbitals (40 atoms, 9 k-points, spin-polarised, light settings): 3.2 min on 4 vCPUs (Intel Xeon).", "PBEsol+U relaxation (40 atoms, 45 k-points, spin-polarised, 6 steps): 45 s on 16 vCPUs (Intel Xeon).", "PBEsol+U single point with band energies, 3 runs (40 atoms, 96 k-points, spin-polarised): from 47 s (bands at 23 k-points) to 2.1 min (bands at 114 k-points) on 16 vCPUs (Intel Xeon), summing to 4.1 min.", "PBEsol+U DFPT permittivity and Born charges with their ground state (40 atoms, 96 k-points, further k-points of its own for the field's response, spin-polarised): 14 min on 16 vCPUs (Intel Xeon).", "phonopy, phonon spectrum and thermal properties from given force constants (20 atoms): 15 s on 4 vCPUs (Intel Xeon).", "phonopy, phonon density of states from given force constants (20 atoms): 5 s on 4 vCPUs (Intel Xeon).", "phonopy, phonon dispersion from given force constants (20 atoms): 1 s on 4 vCPUs (Intel Xeon).", "Together these used 171 vCPU-hours."]}}